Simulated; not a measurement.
{"formula": "ZnInGaSeS3", "space_group": "P1", "property": "orbital make-up of the electronic states", "method": {"name": "r²SCAN, with Löwdin's projections of the states", "program": "our DFT code", "known_error": "In our tests on 61 crystals, our DFT code and VASP agreed within 0.05 eV on a centre and 1 point on a share nine times in ten, but another choice of orbitals often changes a share by 10 to 60% of itself, and typically moves a centre by 0.1 eV, or by 0.3 for an early metal's d and 0.7 for a metal's p."}, "notes": ["Our DFT code projects the states on free atoms' orbitals, made orthogonal by Löwdin's method, and our own script averages over energy, so counts and shares are approximate.", "A shell's centre is the mean energy of the middle 80% of its filled states, over all its element's atoms, and its marks are the means around their 10% and 90% points. Its count includes its share of the bonds, so a formally empty shell has one too.", "In our tests against measurement (in arXiv:1505.05245 and arXiv:2007.11150), r²SCAN put the d states of Zn and Cd 1.6 to 3.2 eV too high.", "Energies are from the valence-band top, and states are counted down to −17 eV. A shell may have gaps between its marks, so its centre is a mean and needn't be a level. Weight in a distant band can pull a mark far out, and the centre too.", "The shares of the highest filled and the lowest empty state are means over any states that are degenerate with them. Those within 0.3 eV can differ, since a flatter band nearby can outweigh that state.", "The rest of the states lies in shells that aren't named, such as most elements' outer s, or in no orbital, as between the atoms. Most metals' empty p shells aren't projected on, so their neighbours' counts and shares take in part of that weight.", "These states are calculated without spin–orbit coupling, which would split In 5p and Se 4p.", "The remaining notes are on the crystal's structure and ground state.", "The gap in r²SCAN is typically 20 to 30% too narrow, by our tests."], "values": {"filled_shells": {"Zn 3d": {"electrons_per_atom": 10.0, "centre_eV": -6.04, "lower_mark_eV": -6.3, "upper_mark_eV": -5.3}, "In 5s": {"electrons_per_atom": 1.0, "centre_eV": -5.96, "lower_mark_eV": -12.6, "upper_mark_eV": -3.3}, "In 5p": {"electrons_per_atom": 1.5, "centre_eV": null, "lower_mark_eV": null, "upper_mark_eV": -1.3}, "Ga 4s": {"electrons_per_atom": 1.0, "centre_eV": -7.32, "lower_mark_eV": -13.0, "upper_mark_eV": -4.2}, "Ga 4p": {"electrons_per_atom": 1.7, "centre_eV": null, "lower_mark_eV": null, "upper_mark_eV": -1.7}, "Se 4p": {"electrons_per_atom": 4.6, "centre_eV": -1.88, "lower_mark_eV": -4.9, "upper_mark_eV": -0.3}, "S 3p": {"electrons_per_atom": 4.8, "centre_eV": -2.26, "lower_mark_eV": -5.3, "upper_mark_eV": -0.5}}, "shares_within_0.3_eV_of_the_valence_band_top_percent": {"S 3p": 57, "Se 4p": 36, "Zn 3d": 2, "In 5p": 1, "Ga 4p": 1, "the rest": 3}, "shares_within_0.3_eV_of_the_conduction_band_bottom_percent": {"In 5s": 30, "S 3p": 18, "Se 4p": 8, "Ga 4s": 6, "In 5p": 1, "the rest": 36}, "shares_of_the_highest_filled_state_percent": {"S 3p": 54, "Se 4p": 40, "Zn 3d": 2, "In 5p": 1, "Ga 4p": 1, "the rest": 3}, "shares_of_the_lowest_empty_state_percent": {"In 5s": 31, "S 3p": 15, "Se 4p": 7, "Ga 4s": 7, "the rest": 39}}, "structure": {"cell": {"a": 5.581, "b": 5.582, "c": 6.551, "alpha": 114.32, "beta": 114.32, "gamma": 90.82}, "sites": [["Zn", "1a", 0, 0, 0], ["In", "1a", 0.4949, 0.5093, 0.0043], ["Ga", "1a", 0.2546, 0.7648, 0.5099], ["Se", "1a", 0.8902, 0.3761, 0.2872], ["S", "1a", 0.1104, 0.1101, 0.7368], ["S", "1a", 0.367, 0.8976, 0.2684], ["S", "1a", 0.6203, 0.6408, 0.7368]], "relaxed_in": "r²SCAN", "starting_structure": "a calculated one from the Open Quantum Materials Database"}, "ground_state": {"method": "r²SCAN", "program": "our DFT code", "energy_above_hull_meV_per_atom": 12, "magnetic_order": "none"}, "notes_on_the_results": {"notes": ["Part of In 5p lies far down, among the s bands, which pull its lower mark down to −12.6 eV, and can pull its centre too, which comes out at −5.32 eV, so neither is given as a value.", "Part of Ga 4p lies far down, among the s bands, which pull its lower mark down to −12.4 eV, and can pull its centre too, which comes out at −5.82 eV, so neither is given as a value."]}, "run_times": {"this_property": ["Our DFT code, r²SCAN single point with density of states (7 atoms, 5×5×5 k-mesh, 11×11×11 k-mesh for the density of states): 94 s on 16 vCPUs (Intel Xeon)."]}}